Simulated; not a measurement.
{"material": "YSe on GaN(0001)", "family": "contacts to nitride semiconductors", "design": {"semiconductor": "GaN", "face": "(0001)", "contact": "YSe"}, "name": "YSe on GaN(0001)", "semiconductor": "GaN", "semiconductor_face": "(0001)", "contact": "YSe", "contact_structure": "relaxed from COD 1538958", "contact_space_group": "Fm-3m", "spin": "none, so any magnetic order is left out", "terminating_element": null, "segregated_element": null, "method": "Periodic cells of alternating semiconductor and contact, each with two interfaces and its own orientation of the contact, which takes the strain. The learned potential PET-MAD chose each cell's endings and arrangement. Our DFT code then relaxed all but the semiconductor's middle in r²SCAN (PAW, 480 eV). A barrier joins r²SCAN's Fermi level to the bulk's HSE06 band edges through the electrostatic potential in that middle, with spin–orbit coupling in the valence edge. It is the named face's, and the interface energy is the mean of that face's and the opposite one's. The interface energy is against the bulk semiconductor and the strained contact, whose strain energy is the learned potential's, at the chemical potentials given, which are in the middle of any range that is left free, and against the pure element for any added atoms. That with no reservoir has each cell at the potentials that favour it least, of those that the two crystals allow. A relaxation has settled once its forces are under 0.12 eV/Å and the next step promises under 0.03 eV, or once they are under 0.35 eV/Å and two steps have gained under 0.03 eV.", "check_against_measurements": {"summary": "This method failed its comparison with measurements on such contacts. Against published electron barriers of 13 contacts on GaN and AlN, it was 1.16 eV off (root mean square), though studies of n-type and p-type layers differ by more than that among themselves. Within one study, the difference between two contacts was 1.00 eV off, which is worse than the 0.42 eV of predicting none. AlGaN₂, BN, most compounds and interface energies are unchecked. That comparison came before the search was made to favour stoichiometric faces, and a rerun of most of its cases was still worse than predicting none. The calculated gaps of GaN and AlN are 3.15 and 5.61 eV, against a measured 3.43 (Liu et al., MRS Proceedings) and 6.02 (Physical Review B 82, 075208, 2010). So these values are this method's, and aren't known to be a real contact's.", "properties": {}}, "notes": ["on this polar face the barrier is rough, as the potential's slope in the semiconductor's middle is followed in a straight line to the face", "every interface is clean and at 0 K; the search lets the outer 3 to 4 Å of each crystal mix, which for a reactive metal can take up most or all of the contact, as that may be only 11 Å thick", "the search is short and can miss the lowest arrangement, and the barriers have no image lowering or band bending", "the k-mesh is shifted to leave out the zone's centre, so states at a band's very edge aren't sampled; a negative barrier means that the Fermi level lies in the band, and its size is rough", "VASP supplied the band edges' small steps from the k-mesh to the true extrema, and the spin–orbit shift", "in choosing the cells, any more or less N than a stoichiometric face has was priced at whichever end of the semiconductor's range of chemical potentials favours it least", "the search could add or remove outer atoms, so the element that meets the contact needn't be the one that usually ends this face"], "caution": "Some of these results are doubtful; see the notes after them.", "electron_barrier_eV": 0.01, "hole_barrier_eV": 3.15, "hse06_band_gap_eV": 3.15, "interface_energy_J_per_m2": 1.01, "interface_energy_with_no_reservoir_J_per_m2": 1.6, "values_are": "means over the cells", "cells_without_a_result": 0, "barrier_standard_error_eV": 0.19, "barrier_standard_error_is": "from the 0.27 eV by which such a contact's cells usually scatter", "chemical_potentials_against_the_elements_eV": {"Ga": -0.65, "N": -0.65, "Y": -2.03, "Se": -2.03}, "cells": [{"contact_face": "(110)", "contact_strains_percent": [4.4, -4.1], "area_angstrom2": 70.4, "formula": "Ga70N72Se21Y21", "electron_barrier_eV": 0.12, "hole_barrier_eV": 3.03, "interface_energy_J_per_m2": 0.81, "rough_electron_barrier_at_the_opposite_face_eV": 1.32, "depth_of_the_deepest_atom_whose_bonding_differs_from_the_bulks_angstrom": 5.2, "k_mesh": [6, 2, 1], "largest_force_eV_per_angstrom": 0.082, "relaxation_settled": true, "thickest_mixed_layer_angstrom": 0.0, "contact_atoms": 42, "contact_atoms_over_3.6_angstrom_from_the_semiconductors": 30, "structure_from_the_learned_potential": {"lattice_angstrom": [[0.0, 5.523, 0.0], [-12.754, 0.0, 0.0], [4.801, -1.839, 38.999]], "species": ["Y", "Y", "Y", "Se", "Se", "Se", "Se", "Se", "Se", "Y", "Y", "Y", "N", "N", "N", "N", "N", "N", "N", "N", "Ga", "Ga", "Ga", "Ga", "Ga", "Ga", "Ga", "Ga", "N", "N", "N", "N", "N", "N", "N", "N", "Ga", "Ga", "Ga", "Ga", "Ga", "Ga", "Ga", "Ga", "N", "N", "N", "N", "N", "N", "N", "N", "Ga", "Ga", "Ga", "Ga", "Ga", "Ga", "Ga", "Ga", "N", "N", "N", "N", "N", "N", "N", "N", "Ga", "Ga", "Ga", "Ga", "Ga", "Ga", "Ga", "Ga", "N", "N", "N", "N", "N", "N", "N", "N", "Ga", "Ga", "Ga", "Ga", "Ga", "Ga", "Ga", "Ga", "N", "N", "N", "N", "N", "N", "N", "N", "Ga", "Ga", "Ga", "Ga", "Ga", "Ga", "Ga", "Ga", "N", "N", "N", "N", "N", "N", "N", "N", "Ga", "Ga", "Ga", "Ga", "Ga", "Ga", "Ga", "Ga", "Ga", "Ga", "N", "Ga", "N", "N", "N", "N", "N", "Ga", "N", "Ga", "Ga", "Ga", "N", "Ga", "Ga", "N", "Ga", "N", "N", "Ga", "N", "N", "Ga", "Ga", "Ga", "N", "N", "N", "Y", "Y", "Y", "Se", "Se", "Se", "Y", "Se", "Se", "Y", "Y", "Se", "Y", "Y", "Y", "Se", "Se", "Se", "Y", "Y", "Y", "Se", "Se", "Se", "Y", "Y", "Y", "Se", "Se", "Se"], "cartesian_positions_angstrom": [[-1.6, 1.194, -15.583], [-5.842, 1.309, -15.591], [-10.11, 1.306, -15.592], [-10.089, 4.068, -15.818], [-5.869, 4.071, -15.816], [-1.603, 3.957, -15.742], [-7.977, 1.592, -13.826], [-12.232, 1.11, -13.794], [-3.722, 1.11, -13.793], [-7.974, 4.585, -12.307], [-3.424, 3.767, -12.279], [-12.516, 3.771, -12.278], [-1.592, 2.85, -11.0], [-4.74, 2.817, -10.779], [-11.197, 2.818, -10.78], [-6.481, 5.487, -10.731], [-9.458, 5.486, -10.732], [-7.968, 2.924, -10.689], [-3.216, 5.419, -10.694], [-12.721, 5.42, -10.693], [-6.401, 1.868, -10.218], [-9.535, 1.868, -10.217], [-3.197, 1.747, -10.142], [-12.74, 1.748, -10.143], [-11.042, 4.641, -9.983], [-4.895, 4.641, -9.984], [-1.592, 4.612, -9.983], [-7.968, 4.638, -9.715], [-3.173, 1.834, -8.181], [-0.011, 1.834, -8.181], [-6.371, 1.842, -8.177], [-9.566, 1.842, -8.177], [-4.802, 4.612, -8.072], [-11.136, 4.612, -8.071], [-1.592, 4.584, -8.078], [-7.969, 4.618, -7.878], [-4.786, 2.749, -7.499], [-11.152, 2.749, -7.499], [-7.968, 2.715, -7.451], [-3.189, 0.003, -7.468], [-12.749, 0.003, -7.469], [-1.592, 2.737, -7.476], [-9.589, 0.051, -7.398], [-6.349, 0.051, -7.398], [-9.577, 0.013, -5.471], [-11.165, 2.757, -5.536], [-6.363, 0.013, -5.471], [-7.97, 2.746, -5.501], [-3.185, 0.002, -5.522], [-4.775, 2.757, -5.536], [-0.002, 0.002, -5.523], [-1.593, 2.754, -5.528], [-11.167, 4.596, -4.869], [0.002, 1.84, -4.871], [-7.97, 4.601, -4.873], [-9.571, 1.852, -4.855], [-4.772, 4.597, -4.869], [-6.368, 1.852, -4.855], [-1.593, 4.599, -4.877], [-3.188, 1.84, -4.871], [-11.16, 4.602, -2.917], [0.0, 1.841, -2.917], [-7.971, 4.602, -2.917], [-9.565, 1.841, -2.917], [-4.783, 4.602, -2.917], [-6.377, 1.841, -2.917], [-1.594, 4.602, -2.917], [-3.188, 1.841, -2.917], [-9.565, 0.0, -2.277], [-11.16, 2.761, -2.277], [-6.377, 0.0, -2.277], [-7.971, 2.761, -2.277], [-3.188, 0.0, -2.277], [-4.783, 2.761, -2.277], [0.0, 0.0, -2.277], [-1.594, 2.761, -2.277], [-9.565, 0.0, -0.32], [-11.16, 2.761, -0.32], [-6.377, 0.0, -0.32], [-7.971, 2.761, -0.32], [-3.188, 0.0, -0.32], [-4.783, 2.761, -0.32], [0.0, 0.0, -0.32], [-1.594, 2.761, -0.32], [-11.16, 4.602, 0.32], [0.0, 1.841, 0.32], [-7.971, 4.602, 0.32], [-9.565, 1.841, 0.32], [-4.783, 4.602, 0.32], [-6.377, 1.841, 0.32], [-1.594, 4.602, 0.32], [-3.188, 1.841, 0.32], [-11.16, 4.602, 2.277], [0.0, 1.841, 2.277], [-7.971, 4.602, 2.277], [-9.565, 1.841, 2.277], [-4.783, 4.602, 2.277], [-6.377, 1.841, 2.277], [-1.594, 4.602, 2.277], [-3.188, 1.841, 2.277], [-9.565, 0.0, 2.917], [-11.16, 2.761, 2.917], [-6.377, 0.0, 2.917], [-7.971, 2.761, 2.917], [-3.188, 0.0, 2.917], [-4.783, 2.761, 2.917], [0.0, 0.0, 2.917], [-1.594, 2.761, 2.917], [-9.569, -0.023, 4.942], [-11.143, 2.74, 4.924], [-6.389, -0.012, 4.893], [-7.992, 2.741, 4.924], [-3.192, 0.037, 4.878], [-4.828, 2.791, 4.853], [0.009, -0.011, 4.892], [-1.555, 2.795, 4.852], [-11.177, 4.577, 5.526], [0.006, 1.82, 5.473], [-7.958, 4.578, 5.526], [-9.568, 1.815, 5.555], [-4.771, 4.636, 5.486], [-6.388, 1.819, 5.474], [-1.61, 4.638, 5.484], [-3.193, 1.901, 5.524], [-4.537, 2.599, 7.626], [-1.848, 2.598, 7.619], [-6.286, 1.755, 7.493], [-11.294, 2.681, 8.125], [-12.852, 1.752, 7.492], [-7.92, 4.528, 7.54], [-11.216, 4.527, 7.541], [-1.644, 4.549, 7.498], [-9.57, 1.768, 7.66], [-9.568, 5.364, 8.063], [-4.739, 4.549, 7.5], [-3.191, 5.405, 8.267], [-7.845, 2.681, 8.125], [-6.309, -0.074, 8.183], [-3.191, 1.825, 8.776], [-12.829, -0.075, 8.182], [-9.569, 1.719, 10.175], [-3.195, 5.113, 10.267], [-3.191, 1.583, 10.602], [-0.097, 5.291, 10.191], [-6.291, 5.292, 10.19], [-4.792, 4.244, 10.75], [-9.57, 5.351, 10.145], [-7.928, 2.605, 10.173], [-1.597, 4.245, 10.753], [-11.185, 4.435, 10.694], [-7.954, 4.434, 10.694], [-11.208, 2.606, 10.172], [-4.653, 2.525, 11.525], [-1.73, 2.526, 11.526], [-6.582, 1.546, 11.683], [-12.556, 1.544, 11.682], [-3.188, 2.508, 13.383], [-7.483, 4.687, 13.168], [-11.643, 4.694, 13.173], [-3.178, -0.284, 13.455], [-9.558, 4.868, 15.205], [-5.386, 2.228, 15.22], [-0.981, 2.231, 15.218], [-5.286, 4.992, 15.405], [-1.07, 4.995, 15.402], [-9.556, 2.11, 15.258], [-11.671, 2.169, 17.281], [-3.18, 2.221, 17.288], [-7.441, 2.168, 17.284], [-7.483, 4.929, 17.222], [-11.632, 4.93, 17.224], [-3.178, 4.986, 17.302], [-1.014, 4.964, 19.202], [-5.344, 4.963, 19.199], [-9.556, 4.925, 19.228], [-9.557, 2.163, 19.273], [-1.036, 2.205, 19.249], [-5.323, 2.204, 19.252], [-3.178, 2.211, 21.168], [-7.425, 2.181, 21.217], [-11.687, 2.182, 21.217], [-11.674, 4.944, 21.289], [-3.18, 4.973, 21.258], [-7.439, 4.943, 21.288]]}, "structure_relaxed_in_r2scan": {"lattice_angstrom": [[0.0, 5.523, 0.0], [-12.754, 0.0, 0.0], [4.791, -1.87, 38.614]], "species": ["Y", "Y", "Y", "Se", "Se", "Se", "Se", "Se", "Se", "Y", "Y", "Y", "N", "N", "N", "N", "N", "N", "N", "N", "Ga", "Ga", "Ga", "Ga", "Ga", "Ga", "Ga", "Ga", "N", "N", "N", "N", "N", "N", "N", "N", "Ga", "Ga", "Ga", "Ga", "Ga", "Ga", "Ga", "Ga", "N", "N", "N", "N", "N", "N", "N", "N", "Ga", "Ga", "Ga", "Ga", "Ga", "Ga", "Ga", "Ga", "N", "N", "N", "N", "N", "N", "N", "N", "Ga", "Ga", "Ga", "Ga", "Ga", "Ga", "Ga", "Ga", "N", "N", "N", "N", "N", "N", "N", "N", "Ga", "Ga", "Ga", "Ga", "Ga", "Ga", "Ga", "Ga", "N", "N", "N", "N", "N", "N", "N", "N", "Ga", "Ga", "Ga", "Ga", "Ga", "Ga", "Ga", "Ga", "N", "N", "N", "N", "N", "N", "N", "N", "Ga", "Ga", "Ga", "Ga", "Ga", "Ga", "Ga", "Ga", "Ga", "Ga", "N", "Ga", "N", "N", "N", "N", "N", "Ga", "N", "Ga", "Ga", "Ga", "N", "Ga", "Ga", "N", "Ga", "N", "N", "Ga", "N", "N", "Ga", "Ga", "Ga", "N", "N", "N", "Y", "Y", "Y", "Se", "Se", "Se", "Y", "Se", "Se", "Y", "Y", "Se", "Y", "Y", "Y", "Se", "Se", "Se", "Y", "Y", "Y", "Se", "Se", "Se", "Y", "Y", "Y", "Se", "Se", "Se"], "cartesian_positions_angstrom": [[-1.599, 1.186, -15.358], [-5.841, 1.317, -15.361], [-10.109, 1.317, -15.36], [-10.095, 4.077, -15.373], [-5.857, 4.078, -15.374], [-1.599, 3.946, -15.264], [-7.975, 1.578, -13.597], [-12.225, 1.112, -13.58], [-3.725, 1.112, -13.58], [-7.971, 4.48, -12.356], [-3.434, 3.813, -12.321], [-12.509, 3.813, -12.321], [-1.595, 2.856, -10.967], [-4.747, 2.828, -10.775], [-11.196, 2.828, -10.775], [-6.479, 5.474, -10.725], [-9.463, 5.474, -10.725], [-7.971, 2.92, -10.648], [-3.214, 5.417, -10.65], [-12.728, 5.417, -10.65], [-6.394, 1.857, -10.242], [-9.548, 1.856, -10.242], [-3.193, 1.76, -10.169], [-12.75, 1.76, -10.169], [-11.048, 4.639, -9.981], [-4.895, 4.639, -9.981], [-1.594, 4.602, -9.973], [-7.971, 4.656, -9.737], [-3.176, 1.836, -8.174], [-0.013, 1.836, -8.174], [-6.372, 1.839, -8.165], [-9.571, 1.839, -8.165], [-4.804, 4.61, -8.051], [-11.138, 4.609, -8.051], [-1.594, 4.582, -8.05], [-7.971, 4.621, -7.885], [-4.786, 2.746, -7.506], [-11.156, 2.746, -7.506], [-7.971, 2.718, -7.472], [-3.192, 0.004, -7.478], [-12.75, 0.004, -7.478], [-1.594, 2.734, -7.478], [-9.588, 0.048, -7.404], [-6.354, 0.048, -7.404], [-9.576, 0.011, -5.465], [-11.165, 2.756, -5.528], [-6.366, 0.011, -5.465], [-7.971, 2.747, -5.502], [-3.187, 0.003, -5.515], [-4.777, 2.756, -5.528], [-0.002, 0.003, -5.515], [-1.594, 2.751, -5.517], [-11.169, 4.596, -4.878], [0.001, 1.839, -4.877], [-7.971, 4.599, -4.88], [-9.571, 1.851, -4.864], [-4.774, 4.596, -4.878], [-6.371, 1.851, -4.864], [-1.594, 4.6, -4.886], [-3.19, 1.839, -4.877], [-11.16, 4.602, -2.917], [0.0, 1.841, -2.917], [-7.971, 4.602, -2.917], [-9.565, 1.841, -2.917], [-4.783, 4.602, -2.917], [-6.377, 1.841, -2.917], [-1.594, 4.602, -2.917], [-3.188, 1.841, -2.917], [-9.565, 0.0, -2.277], [-11.16, 2.761, -2.277], [-6.377, 0.0, -2.277], [-7.971, 2.761, -2.277], [-3.188, 0.0, -2.277], [-4.783, 2.761, -2.277], [0.0, 0.0, -2.277], [-1.594, 2.761, -2.277], [-9.565, 0.0, -0.32], [-11.16, 2.761, -0.32], [-6.377, 0.0, -0.32], [-7.971, 2.761, -0.32], [-3.188, 0.0, -0.32], [-4.783, 2.761, -0.32], [0.0, 0.0, -0.32], [-1.594, 2.761, -0.32], [-11.16, 4.602, 0.32], [0.0, 1.841, 0.32], [-7.971, 4.602, 0.32], [-9.565, 1.841, 0.32], [-4.783, 4.602, 0.32], [-6.377, 1.841, 0.32], [-1.594, 4.602, 0.32], [-3.188, 1.841, 0.32], [-11.16, 4.602, 2.277], [0.0, 1.841, 2.277], [-7.971, 4.602, 2.277], [-9.565, 1.841, 2.277], [-4.783, 4.602, 2.277], [-6.377, 1.841, 2.277], [-1.594, 4.602, 2.277], [-3.188, 1.841, 2.277], [-9.565, 0.0, 2.917], [-11.16, 2.761, 2.917], [-6.377, 0.0, 2.917], [-7.971, 2.761, 2.917], [-3.188, 0.0, 2.917], [-4.783, 2.761, 2.917], [0.0, 0.0, 2.917], [-1.594, 2.761, 2.917], [-9.565, -0.025, 4.902], [-11.143, 2.747, 4.893], [-6.393, -0.012, 4.883], [-7.987, 2.747, 4.893], [-3.188, 0.034, 4.874], [-4.83, 2.792, 4.845], [0.016, -0.012, 4.883], [-1.547, 2.791, 4.845], [-11.158, 4.577, 5.557], [0.027, 1.819, 5.495], [-7.972, 4.577, 5.557], [-9.565, 1.812, 5.551], [-4.778, 4.637, 5.492], [-6.403, 1.819, 5.494], [-1.598, 4.637, 5.492], [-3.188, 1.906, 5.527], [-4.586, 2.605, 7.659], [-1.788, 2.606, 7.661], [-6.312, 1.757, 7.486], [-11.194, 2.664, 8.191], [-12.818, 1.757, 7.486], [-7.939, 4.535, 7.537], [-11.19, 4.534, 7.538], [-1.632, 4.547, 7.488], [-9.564, 1.773, 7.513], [-9.565, 5.449, 8.161], [-4.743, 4.547, 7.488], [-3.188, 5.379, 8.288], [-7.934, 2.664, 8.191], [-6.332, -0.079, 8.199], [-3.187, 1.813, 8.724], [-12.798, -0.079, 8.2], [-9.564, 1.714, 11.038], [-3.188, 5.108, 10.242], [-3.188, 1.578, 10.579], [-0.089, 5.288, 10.175], [-6.287, 5.289, 10.174], [-4.801, 4.251, 10.779], [-9.564, 5.373, 10.124], [-7.941, 2.586, 10.118], [-1.575, 4.252, 10.781], [-11.152, 4.408, 10.638], [-7.976, 4.408, 10.638], [-11.187, 2.585, 10.118], [-4.662, 2.508, 11.483], [-1.712, 2.508, 11.483], [-6.683, 1.569, 11.674], [-12.445, 1.569, 11.674], [-3.186, 2.483, 13.324], [-7.362, 4.584, 13.147], [-11.762, 4.584, 13.147], [-3.183, -0.308, 13.389], [-9.562, 4.887, 14.981], [-5.357, 2.182, 15.201], [-1.014, 2.182, 15.204], [-5.304, 4.948, 15.376], [-1.063, 4.948, 15.373], [-9.561, 2.127, 15.31], [-11.738, 2.166, 17.31], [-3.189, 2.168, 17.31], [-7.383, 2.165, 17.308], [-7.563, 4.925, 17.112], [-11.56, 4.925, 17.11], [-3.182, 4.932, 17.246], [-0.986, 4.919, 19.101], [-5.38, 4.919, 19.098], [-9.564, 4.918, 19.199], [-9.56, 2.154, 19.228], [-1.066, 2.16, 19.28], [-5.305, 2.16, 19.283], [-3.184, 2.176, 21.137], [-7.444, 2.169, 21.147], [-11.68, 2.169, 21.146], [-11.688, 4.931, 21.206], [-3.185, 4.935, 21.174], [-7.434, 4.93, 21.205]]}}, {"contact_face": "(111)", "contact_strains_percent": [3.6, 3.6], "area_angstrom2": 61.6, "formula": "Ga60N63Se16Y19", "electron_barrier_eV": -0.11, "hole_barrier_eV": 3.26, "interface_energy_J_per_m2": 1.21, "rough_electron_barrier_at_the_opposite_face_eV": 0.46, "depth_of_the_deepest_atom_whose_bonding_differs_from_the_bulks_angstrom": 5.5, "k_mesh": [4, 4, 1], "largest_force_eV_per_angstrom": 0.055, "relaxation_settled": true, "thickest_mixed_layer_angstrom": 0.0, "contact_atoms": 35, "contact_atoms_over_3.6_angstrom_from_the_semiconductors": 24, "structure_from_the_learned_potential": {"lattice_angstrom": [[-1.594, 8.284, 0.0], [-6.377, -5.523, 0.0], [-2.282, 2.657, 38.104]], "species": ["Y", "Y", "Y", "Y", "Se", "Se", "Se", "Se", "Y", "Y", "Y", "N", "N", "N", "N", "N", "N", "N", "Ga", "Ga", "Ga", "Ga", "Ga", "Ga", "Ga", "N", "N", "N", "N", "N", "N", "N", "Ga", "Ga", "Ga", "Ga", "Ga", "Ga", "Ga", "N", "N", "N", "N", "N", "N", "N", "Ga", "Ga", "Ga", "Ga", "Ga", "Ga", "Ga", "N", "N", "N", "N", "N", "N", "N", "Ga", "Ga", "Ga", "Ga", "Ga", "Ga", "Ga", "N", "N", "N", "N", "N", "N", "N", "Ga", "Ga", "Ga", "Ga", "Ga", "Ga", "Ga", "N", "N", "N", "N", "N", "N", "N", "Ga", "Ga", "Ga", "Ga", "Ga", "Ga", "Ga", "N", "N", "N", "N", "N", "N", "N", "Ga", "Ga", "Ga", "Ga", "Ga", "Ga", "Ga", "Ga", "Ga", "Ga", "N", "N", "N", "N", "N", "N", "N", "Ga", "Ga", "Ga", "Ga", "Ga", "Ga", "Ga", "N", "N", "N", "Ga", "N", "N", "N", "N", "Y", "Y", "Y", "Y", "Se", "Se", "Se", "Se", "Y", "Y", "Y", "Y", "Se", "Se", "Se", "Se", "Y", "Y", "Y", "Y", "Se", "Se", "Se", "Se"], "cartesian_positions_angstrom": [[-4.798, -2.761, -16.051], [-5.653, 1.447, -15.953], [-1.615, -0.074, -15.959], [-2.319, 4.172, -15.964], [-0.723, 2.147, -14.407], [-4.692, 3.847, -14.408], [-4.18, -0.456, -14.403], [-1.601, 6.45, -14.126], [-2.798, -1.781, -12.324], [-6.615, -1.536, -12.322], [-6.514, 3.32, -12.318], [-4.78, -2.764, -11.155], [-3.121, -0.084, -10.795], [-4.884, 2.749, -10.794], [-1.549, 2.859, -10.793], [-6.391, -0.045, -10.683], [-3.217, 5.562, -10.681], [-7.919, 2.769, -10.679], [-3.184, 1.842, -10.293], [-4.748, 4.535, -10.038], [-4.735, -0.857, -10.038], [-6.448, -3.674, -10.037], [-1.676, 4.64, -9.949], [-6.362, 1.748, -9.947], [-1.516, -0.864, -9.948], [-3.186, 1.842, -8.239], [-4.771, -0.934, -8.129], [-4.797, 4.603, -8.129], [-6.365, -3.665, -8.128], [-1.614, 4.609, -8.052], [-6.367, 1.819, -8.05], [-1.575, -0.902, -8.051], [-4.75, 2.744, -7.475], [-3.185, 0.036, -7.475], [-1.622, 2.746, -7.475], [-4.78, -2.76, -7.446], [-7.947, 2.775, -7.423], [-3.208, 5.536, -7.423], [-6.374, -0.024, -7.422], [-4.781, -2.761, -5.516], [-6.373, -0.009, -5.497], [-3.192, 0.01, -5.532], [-4.771, 2.761, -5.532], [0.008, 0.007, -5.497], [-1.598, 2.753, -5.532], [-3.196, 5.525, -5.498], [-6.379, -3.674, -4.86], [-1.597, 4.595, -4.864], [-4.774, -0.919, -4.86], [-6.366, 1.841, -4.864], [-1.596, -0.912, -4.864], [-3.187, 1.842, -4.861], [-4.784, 4.596, -4.86], [-6.377, -3.682, -2.917], [-1.594, 4.602, -2.917], [-4.783, -0.92, -2.917], [-6.377, 1.841, -2.917], [-1.594, -0.92, -2.917], [-3.188, 1.841, -2.917], [-4.783, 4.602, -2.917], [-4.783, -2.761, -2.277], [-6.377, 0.0, -2.277], [-3.188, 0.0, -2.277], [-4.783, 2.761, -2.277], [0.0, 0.0, -2.277], [-1.594, 2.761, -2.277], [-3.188, 5.522, -2.277], [-4.783, -2.761, -0.32], [-6.377, 0.0, -0.32], [-3.188, 0.0, -0.32], [-4.783, 2.761, -0.32], [0.0, 0.0, -0.32], [-1.594, 2.761, -0.32], [-3.188, 5.522, -0.32], [-6.377, -3.682, 0.32], [-1.594, 4.602, 0.32], [-4.783, -0.92, 0.32], [-6.377, 1.841, 0.32], [-1.594, -0.92, 0.32], [-3.188, 1.841, 0.32], [-4.783, 4.602, 0.32], [-6.377, -3.682, 2.277], [-1.594, 4.602, 2.277], [-4.783, -0.92, 2.277], [-6.377, 1.841, 2.277], [-1.594, -0.92, 2.277], [-3.188, 1.841, 2.277], [-4.783, 4.602, 2.277], [-4.783, -2.761, 2.917], [-6.377, 0.0, 2.917], [-3.188, 0.0, 2.917], [-4.783, 2.761, 2.917], [0.0, 0.0, 2.917], [-1.594, 2.761, 2.917], [-3.188, 5.522, 2.917], [-4.818, -2.815, 4.85], [-6.35, 0.028, 4.956], [-3.179, 0.064, 4.846], [-4.809, 2.738, 4.952], [-0.034, -0.002, 4.949], [-1.585, 2.801, 4.923], [-3.161, 5.449, 4.838], [-6.436, -3.685, 5.591], [-1.535, 4.614, 5.612], [-4.717, -0.932, 5.536], [-6.424, 1.86, 5.632], [-1.656, -0.97, 5.528], [-3.165, 1.899, 5.553], [-4.79, 4.594, 5.227], [-3.238, 6.034, 7.652], [-3.248, 0.165, 7.921], [-4.764, -2.267, 7.647], [-6.43, 2.069, 7.658], [-1.637, 4.818, 7.658], [-3.179, 2.052, 7.595], [-6.401, -3.389, 7.625], [-4.795, 4.937, 8.162], [-1.633, -0.551, 8.608], [-4.821, -0.62, 8.64], [-4.773, 2.948, 8.258], [-6.31, -5.132, 8.428], [-6.534, 0.282, 8.451], [-1.619, 3.01, 8.509], [-4.797, 4.964, 10.188], [-1.624, -0.603, 10.477], [-4.803, -0.66, 10.509], [-1.518, 8.598, 10.46], [-4.794, 3.037, 10.264], [-6.43, 0.377, 10.49], [-6.338, 2.182, 10.83], [-1.604, 3.026, 10.685], [-4.621, -2.454, 11.175], [-3.228, 0.13, 11.288], [-3.354, 5.873, 11.11], [-6.342, -3.538, 11.857], [-3.393, 2.204, 11.779], [-1.536, 4.996, 11.787], [-3.164, -1.61, 12.73], [-6.236, 2.242, 13.835], [-5.595, -1.878, 14.303], [-3.091, 4.867, 14.324], [-2.175, 0.864, 14.253], [-5.558, 4.429, 15.848], [-4.704, 0.47, 15.814], [-2.173, 7.268, 15.815], [-1.494, 3.104, 15.975], [-7.048, -0.088, 17.397], [-3.898, 2.683, 17.403], [-6.283, -4.263, 17.415], [-3.082, -1.467, 17.301], [-2.304, 0.81, 18.962], [-5.45, -1.961, 18.974], [-3.115, 4.992, 18.974], [-6.257, 2.217, 18.96], [-1.528, 3.115, 20.562], [-4.662, 0.338, 20.568], [-2.277, 7.306, 20.566], [-5.479, 4.502, 20.644]]}, "structure_relaxed_in_r2scan": {"lattice_angstrom": [[-1.594, 8.284, 0.0], [-6.377, -5.523, 0.0], [-2.282, 2.75, 37.901]], "species": ["Y", "Y", "Y", "Y", "Se", "Se", "Se", "Se", "Y", "Y", "Y", "N", "N", "N", "N", "N", "N", "N", "Ga", "Ga", "Ga", "Ga", "Ga", "Ga", "Ga", "N", "N", "N", "N", "N", "N", "N", "Ga", "Ga", "Ga", "Ga", "Ga", "Ga", "Ga", "N", "N", "N", "N", "N", "N", "N", "Ga", "Ga", "Ga", "Ga", "Ga", "Ga", "Ga", "N", "N", "N", "N", "N", "N", "N", "Ga", "Ga", "Ga", "Ga", "Ga", "Ga", "Ga", "N", "N", "N", "N", "N", "N", "N", "Ga", "Ga", "Ga", "Ga", "Ga", "Ga", "Ga", "N", "N", "N", "N", "N", "N", "N", "Ga", "Ga", "Ga", "Ga", "Ga", "Ga", "Ga", "N", "N", "N", "N", "N", "N", "N", "Ga", "Ga", "Ga", "Ga", "Ga", "Ga", "Ga", "Ga", "Ga", "Ga", "N", "N", "N", "N", "N", "N", "N", "Ga", "Ga", "Ga", "Ga", "Ga", "Ga", "Ga", "N", "N", "N", "Ga", "N", "N", "N", "N", "Y", "Y", "Y", "Y", "Se", "Se", "Se", "Se", "Y", "Y", "Y", "Y", "Se", "Se", "Se", "Se", "Y", "Y", "Y", "Y", "Se", "Se", "Se", "Se"], "cartesian_positions_angstrom": [[-4.792, -2.783, -15.901], [-5.67, 1.426, -15.804], [-1.616, -0.113, -15.785], [-2.284, 4.15, -15.776], [-0.705, 2.082, -14.228], [-4.645, 3.856, -14.242], [-4.209, -0.436, -14.237], [-1.594, 6.445, -13.919], [-2.744, -1.888, -12.379], [-6.572, -1.424, -12.387], [-6.64, 3.314, -12.386], [-4.782, -2.759, -11.008], [-3.12, -0.093, -10.779], [-4.897, 2.749, -10.781], [-1.549, 2.868, -10.779], [-6.39, -0.052, -10.625], [-3.227, 5.56, -10.625], [-7.918, 2.778, -10.626], [-3.189, 1.841, -10.368], [-4.785, 4.533, -10.044], [-4.723, -0.889, -10.045], [-6.434, -3.644, -10.046], [-1.678, 4.626, -9.956], [-6.355, 1.757, -9.958], [-1.531, -0.858, -9.958], [-3.189, 1.842, -8.223], [-4.769, -0.936, -8.099], [-4.803, 4.599, -8.099], [-6.37, -3.661, -8.1], [-1.617, 4.608, -8.031], [-6.37, 1.82, -8.032], [-1.579, -0.902, -8.032], [-4.75, 2.742, -7.487], [-3.187, 0.039, -7.487], [-1.628, 2.744, -7.487], [-4.783, -2.76, -7.445], [-7.95, 2.777, -7.438], [-3.212, 5.534, -7.438], [-6.374, -0.024, -7.438], [-4.782, -2.761, -5.498], [-6.374, -0.008, -5.49], [-3.192, 0.009, -5.519], [-4.773, 2.761, -5.518], [0.007, 0.007, -5.491], [-1.6, 2.754, -5.518], [-3.197, 5.525, -5.49], [-6.381, -3.676, -4.869], [-1.599, 4.596, -4.875], [-4.776, -0.919, -4.869], [-6.369, 1.841, -4.875], [-1.598, -0.912, -4.875], [-3.188, 1.841, -4.87], [-4.785, 4.596, -4.869], [-6.377, -3.682, -2.917], [-1.594, 4.602, -2.917], [-4.783, -0.92, -2.917], [-6.377, 1.841, -2.917], [-1.594, -0.92, -2.917], [-3.188, 1.841, -2.917], [-4.783, 4.602, -2.917], [-4.783, -2.761, -2.277], [-6.377, 0.0, -2.277], [-3.188, 0.0, -2.277], [-4.783, 2.761, -2.277], [0.0, 0.0, -2.277], [-1.594, 2.761, -2.277], [-3.188, 5.522, -2.277], [-4.783, -2.761, -0.32], [-6.377, 0.0, -0.32], [-3.188, 0.0, -0.32], [-4.783, 2.761, -0.32], [0.0, 0.0, -0.32], [-1.594, 2.761, -0.32], [-3.188, 5.522, -0.32], [-6.377, -3.682, 0.32], [-1.594, 4.602, 0.32], [-4.783, -0.92, 0.32], [-6.377, 1.841, 0.32], [-1.594, -0.92, 0.32], [-3.188, 1.841, 0.32], [-4.783, 4.602, 0.32], [-6.377, -3.682, 2.277], [-1.594, 4.602, 2.277], [-4.783, -0.92, 2.277], [-6.377, 1.841, 2.277], [-1.594, -0.92, 2.277], [-3.188, 1.841, 2.277], [-4.783, 4.602, 2.277], [-4.783, -2.761, 2.917], [-6.377, 0.0, 2.917], [-3.188, 0.0, 2.917], [-4.783, 2.761, 2.917], [0.0, 0.0, 2.917], [-1.594, 2.761, 2.917], [-3.188, 5.522, 2.917], [-4.814, -2.841, 4.803], [-6.365, 0.045, 4.914], [-3.174, 0.047, 4.883], [-4.79, 2.741, 4.937], [-0.022, 0.021, 4.908], [-1.583, 2.806, 4.918], [-3.154, 5.428, 4.802], [-6.422, -3.665, 5.599], [-1.536, 4.632, 5.624], [-4.754, -0.951, 5.545], [-6.423, 1.88, 5.617], [-1.611, -0.983, 5.542], [-3.155, 1.894, 5.575], [-4.784, 4.604, 5.237], [-3.202, 6.103, 7.626], [-3.224, 0.389, 8.197], [-4.772, -2.18, 7.61], [-6.413, 2.138, 7.618], [-1.601, 4.88, 7.657], [-3.167, 2.17, 7.606], [-6.395, -3.34, 7.62], [-4.782, 5.021, 8.116], [-1.628, -0.472, 8.582], [-4.788, -0.531, 8.613], [-4.787, 3.043, 8.252], [-6.286, -5.075, 8.428], [-6.508, 0.366, 8.448], [-1.581, 3.1, 8.542], [-4.776, 5.049, 10.158], [-1.586, -0.54, 10.468], [-4.816, -0.598, 10.499], [-1.484, 8.665, 10.42], [-4.78, 3.116, 10.223], [-6.435, 0.458, 10.45], [-6.31, 2.257, 10.916], [-1.588, 3.103, 10.631], [-4.61, -2.396, 11.122], [-3.222, 0.226, 11.198], [-3.328, 5.946, 11.076], [-6.326, -3.485, 11.83], [-3.39, 2.283, 11.764], [-1.509, 5.066, 11.774], [-3.156, -1.533, 12.717], [-6.236, 2.298, 13.64], [-5.618, -1.787, 14.181], [-3.137, 4.876, 14.224], [-2.176, 0.902, 14.164], [-5.62, 4.397, 15.7], [-4.808, 0.588, 15.69], [-2.084, 7.326, 15.69], [-1.485, 3.173, 15.848], [-7.063, -0.052, 17.327], [-3.888, 2.737, 17.361], [-6.31, -4.188, 17.352], [-3.1, -1.419, 17.198], [-2.267, 0.858, 18.948], [-5.521, -1.876, 18.911], [-3.05, 5.068, 18.929], [-6.314, 2.254, 18.849], [-1.55, 3.185, 20.5], [-4.649, 0.394, 20.486], [-2.273, 7.362, 20.51], [-5.472, 4.574, 20.535]]}}], "notes_on_the_results": {"notes": ["at electron barriers under 0.29 eV the Fermi level is inside r²SCAN's own conduction band, whose electrons may hold the barrier up", "the search could add or remove atoms at the chemical potentials given, as if from a reservoir, and the interface energy includes what that gained; had the two crystals been their only source, with pure elements left over, the same cells would give 1.60 J/m², or less if those elements reacted in turn"]}, "run_times": ["structure search with the learned potential PET-MAD, 2 runs (158 to 184 atoms): 513 to 877 s each on 16 vCPUs (AMD EPYC).", "r²SCAN relaxation in our DFT code, 2 runs (158 to 184 atoms): 320 to 1,079 s each on 16 vCPUs (Intel Xeon).", "r²SCAN single point in our DFT code (184 atoms): 1,090 s on 16 vCPUs (Intel Xeon).", "r²SCAN single point in our DFT code (158 atoms): 348 s on 16 vCPUs (Intel Xeon)."]}